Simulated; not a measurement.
{"film": "Ru", "face": "Ru(10-11)", "precursor": "Ru(chd)(CO)3", "co_reactants": ["O3"], "abbreviations": {"chd": "1,3-cyclohexadiene, C6H8", "C6H6": "benzene, C6H6"}, "about": "A calculated cycle of thermal atomic layer deposition (ALD), in growth on one face of the film itself, so it says nothing of nucleation on another material. Its values are calculated, and use a measurement only where they say so. The precursor and the process may never have been tried, and volatility wasn't calculated. * marks an adsorbed species, (g) a gas and (s) a solid. Formulas show which atoms are joined, and no multiple bonds.", "caveat": "In rev-vdW-DF2's tests of this slab with Cl, CO and an adatom, a finer k-mesh than the energies' moved an energy of adsorption by up to 0.02 eV (1.0%), a wider cell (where the site was the same) by 0.008 eV (0.4%), and more held layers by 0.09 eV (4.8%), where the percentages are of those energies' mean size.", "series": ["Thermal ALD on Ru(10-11) with O3, in which the metal's precursor changes", "Thermal ALD on Ru(10-11) from Ru(chd)(CO)3, in which the co-reactant changes", "Thermal ALD from Ru(chd)(CO)3 and O3, in which the film or its face changes"], "conditions": "Ru(chd)(CO)3 at 10 Pa for 2 s, then O3 at 100 Pa for 10 s, each followed by 5 s in vacuum.", "method": {"slab": "The slab was cut from the crystal at rev-vdW-DF2's lattice (a = 2.711, c = 4.276 Å), and is 6.5 Å thick, with its lowest 50% of atoms held. In rev-vdW-DF2 its surface energy is 10% above that of the lowest face that was tried, (0001).", "dft": "Plane-wave PAW DFT in our DFT code. Each adsorbed fragment and each step was calculated alone on a slab about 11 to 14 Å wide. Learned potentials proposed poses and paths, and rev-vdW-DF2 gave the structures and the adsorbates' harmonic vibrations. r²SCAN+rVV10, optB88-vdW and RPBE are single points on those. optB88-vdW is close kin to rev-vdW-DF2, so their agreement shows little. RPBE has no dispersion, and can leave a molecule unbound on those structures, which acts as a false barrier to its landing, so its kinetics means little for bulky precursors.", "network": "The steps were listed by rule: the loss of each ligand, the scissions of small fragments, chosen transfers of H and of ligands, and the ways to volatile products. A step outside that list may be faster. A metal complex or silane that any of our cycles doses is taken only in the pose in which it lands, even where a step makes it on the face. Some have a form that is lower by 0.2 to about 2 eV, so such a step can be far too slow. A larger ligand breaks down only by the one or two routes that a rough search with the learned potential PET-MAD found easiest, and takes H in one order. That choice matters: for one Ru precursor, adding other cycles' carbon fragments cut the growth 7 to 600 times, and the precursor's own deposition thousands of times.", "rates": "Harmonic transition-state theory, on the adsorbates' own modes less a saddle's lowest, with those under 50 cm⁻¹ raised to that, and ideal gases with their full entropy. There's no tunnelling, and equivalent paths count once. Diffusion and a molecule's landing in its adsorbed state are assumed to have no barrier. An atom joins or leaves a solid, with no barrier, as a bare adatom. On a flat face a lone one usually lies well above the solid, so the last ligand may leave more easily at a real step or island. A metal atom can also do so with one of the face's O, as at a kink, and in a further run with one halogen. Either can give etching, which may or may not be real. Where DFT's layers of a compound film's own elements, or of Al or Zn, gather into islands, atoms also pass straight between those and the solids, which can speed etching as well as growth, though a step's values are a lone adatom's. Other atoms first have to leave theirs.", "simulation": "Our own mean-field rate equations, with 15 sites a nm² and nothing fitted to measurements, ran from the clean face for up to 100 cycles. Residues can go on building up for thousands, so even a growth that isn't marked as still changing may later fall, or stop. By-products never return, one with a metal, Si or B but no C or H leaves no faster than its vapour pressure in that functional allows (where it isn't also a reactant, and the calculated solids and 100 Pa of O2 can make it up; RPBE's is often many powers of ten above the others', and can give false etching), and the face keeps its structure. In a cycle, residues stay on top and block the face, and a solid that their chemical potentials favour is only noted. The precursor was also run by itself, on the steps that all its cycles on this face share, and once more with its metal's carbides, nitrides, oxides and phosphides free to grow and one atomic layer of the film within reach. Any carbon of its own can also become graphite, with no barrier, in a third such run, and in no other. In those three its own O, and its N except on a nitride, are crowded as its other fragments are. No other solid has a surface of its own, so the model can miss the growth of an oxide that ends a real window. The cycles ended sooner only where they repeated exactly, or were very slow to integrate. Any others are marked as still changing if their deposit varied by over 5% plus 0.005 atoms a nm² in the last 30, unless they swing. A swing's mean can depend on the time steps. Bare foreign adatoms that are under 1e-20 a site name no solid, unless the face also holds islands of them, or bare carbon chains.", "crowding": "A fragment's binding weakens as in DFT's layers of it, or of one with the same two or more atoms other than H, and steeply beyond the densest, which a small cell can make too sharp for a large ligand. Any other, and NH3, is raised by the layer's spreading pressure times its van der Waals footprint, and if it's volatile by at most its binding. Any attraction in DFT's layers is left out, unless single atoms gather into islands. A gas with a calculated vapour pressure counts as volatile above 1e-4 Pa, a sharp switch that can itself start or stop the growth. Only this cycle's own layers lend their curves, so another cycle on this face may crowd the same fragment differently. A molecule that may lie on top of the layer takes almost no room, so one that evaporates slowly can pile up past a layer. A metal complex's saddle is raised as its reactants are, and any other by the mean of its two sides. There are no hydrogen bonds between unlike species, so NH3 and H2O are hindered too much. In 5678 of our rev-vdW-DF2 calculations of a fragment or a saddle in a layer of another, made after this rule was chosen, the mean rise was 0.52 eV, and 0.80 eV by this rule, whose mean error was 0.50 eV (77% of the rises' mean size). 40% of those layers were of O, CO, Cl or F, and 75% on pure metals. A full layer can jam, since a step's products need their whole size in it, which can give a false lack of growth. Growth can be very sensitive to those sizes: making one residue 7% smaller cut one cycle's a hundredfold, and giving fragments that differ only in H their own sizes, in place of one, moved some onsets by over 200 K, in several functionals alike. The model also assumes that H crowds only H, that bare metal atoms crowd only each other, that a co-reactant's own O, N, halogen, Si, B, Al or Zn species crowd only each other (but for O beside a halide or oxide precursor), and that all the rest crowd each other. In DFT's layers those groups do crowd each other. The assumption stands in for a real layer's defects and for reactions on top of it, so the groups' amounts can add up to more than a real face holds. One further run has a single group. Where a layer was calculated in two cells, and its lone fragment binds more strongly in the wider one than in the narrower, that gain is left out, as is any smaller repulsion. Here an adsorbed metal atom with two or more O and nothing else is crowded as those O are, since by its footprint it would take the place of a layer of O. DFT's few cells of such oxides among O crowd them less than that, so their escape may be underestimated."}, "checks_against_measurements": ["This model missed our pass mark against published processes (70% of each outcome right, and temperatures within 50 K, better than guessing their median and 75% in order). So did an earlier version, whose cases guided its changes. It ran at its own doses, on flat faces, and is fitted to no case, but wasn't built blind to any. Growth counted, self-limited or not, at any temperature that the paper tried, unless one foreign solid stayed favoured. The figures are rev-vdW-DF2's. Its new cases are too few for a pass. Of 6 processes that grew the metal, it grew it in 3, but all of those are just old cases with one more dose. In 6 that grew an oxide or a nitride, it grew no metal, but nothing else either. For 7 precursors, its temperatures of decomposition were a mean 219 K from the published ones (42% of the absolute temperature; +162 K with its sign), or 120 K (23%; +40 K) if their carbon can become graphite, against 85 K for guessing their median. Many of the published ones are only upper bounds, and one is disputed. On the old cases, which are no test of the changes, it grew the metal in 19 of the 24 that did (RPBE in 4, and rev-vdW-DF2 in 2 if every adsorbate crowds every other), and wrongly in 3 of the 11 that didn't. It was off by 78 K (16%; +58 K) in 18 lowest reported temperatures of growth, against 47 K for guessing, and by 267 K (50%; +255 K) in 8 of decomposition, or 126 K (24%; +37 K) with graphite, against 86 K. Temperatures outside 50 to 650 °C count as those ends, and without graphite 9 of the 15 precursors didn't decompose below 650 °C. Most of the processes that grew the metal burn the ligands of Ru, Rh or Ir, and none confirms the model's growth from a chloride, or of a silicide or an aluminide.", "The model also missed our pass mark on published processes for Co, Cu, Ni, Pt, W and four nitrides, with no silicide or aluminide among them. They were listed beforehand, but the model was then changed after runs on closely related cycles, and a few weren't calculated. In rev-vdW-DF2 it grew the metal in 13 of 15 that did (7 if every adsorbate crowds every other, and 4 in RPBE), though two of those were only a Cu precursor's own decomposition. The count stayed at 13 until more of nitrogen's steps were added, which made it 14, but that came after these results had been seen, so the gain is no test. It grew the metal in just 2 of 12 more that had been set aside as poorer tests. It grew a conducting nitride in 2 of 10 that did, and only from 450 °C. Of 28 that gave an oxide, another nitride or nothing, it wrongly grew the conductor in 11 (4 with that crowding), and nothing in 14. With O₂ or O₃ as the only co-reactant, all 12 processes of Co, Cu, Ni and W really gave oxides, but it gave the metal in 7. It was off by a mean 122 K (23% of the absolute temperature; +89 K with its sign) in 11 lowest reported temperatures of growth, most of all on the nitrides, against 79 K for guessing their median. In 11 temperatures of decomposition, many only bounds and none on Cu or Ni, it was off by 264 K (51%; +264 K), or 135 K (26%; +84 K) with graphite, against 66 K. Those figures count as 650 °C the 2 that didn't grow below that, and the 7 that didn't decompose (1 with graphite).", "Against the tabulated enthalpies of 26 whole reactions of 12 precursors (halides, carbonyls and RuO₄), for each molecule of precursor, the mean absolute error was 1.57 eV (47% of the mean size) in rev-vdW-DF2, 1.59 (47%) in r²SCAN+rVV10, 1.94 (57%) in optB88-vdW and 1.76 (52%) in RPBE. Every one was too far uphill in every method, so the methods' spread doesn't show this error. VASP repeated three of them in all but RPBE, and was a further 0.05 to 0.36 eV uphill (2% to 13% of the error). In rev-vdW-DF2, 93 differences between them of over 0.3 eV (5.1 on average) were 15% off, and 95% had the right sign. So rev-vdW-DF2 missed our pass mark (0.5 eV and 15%). For 3 that burn two precursors' ligands, the mean absolute error was 5.53 eV (8.9% of the mean size) in rev-vdW-DF2, 4.46 (7.1%) in r²SCAN+rVV10, 5.67 (9.1%) in optB88-vdW and 4.88 (7.8%) in RPBE. So rev-vdW-DF2 missed our pass mark (the same).", "Against 15 barriers of small molecules on Ru, Rh, Ir and NiAl, derived from measurements (three are those of functionals that match molecular beams, one of them RPBE), the mean absolute error was 0.41 eV (46% of the mean size) in rev-vdW-DF2, 0.50 (55%) in r²SCAN+rVV10, 0.35 (39%) in optB88-vdW and 0.16 (18%) in RPBE. On average rev-vdW-DF2 put the 7 from the gas 0.56 eV (77%) too low, the 5 splittings on the surface 0.29 eV (31%) too low and the 3 recombinations 0.28 eV (22%) too high. In rev-vdW-DF2, 29 differences between them of over 0.2 eV (0.87 on average) were 58% off, and 86% had the right sign. So rev-vdW-DF2 missed our pass mark (0.2 eV and 25%, with differences under 50% off and 85% right in sign). RPBE met it. Trends between faces are barely tested. No measured case had a halogen, a precursor or a large ligand, or was on Mo or a silicide.", "Against 9 binding energies of H, O and small molecules on Ru, Rh and Ir, derived from measurements, the mean absolute error was 0.33 eV (29% of the mean size) in rev-vdW-DF2, 0.49 (43%) in r²SCAN+rVV10, 0.33 (29%) in optB88-vdW and 0.29 (25%) in RPBE. In rev-vdW-DF2, all of them were too strong. RPBE's error is mostly that of NH₃ and two alkanes, which it binds too weakly or not at all. In rev-vdW-DF2, 7 differences between them of over 0.2 eV (0.61 on average) were 25% off, and 100% had the right sign. So rev-vdW-DF2 missed our pass mark (0.2 eV and 25%, with differences under 50% off and 85% right in sign). Trends between faces are barely tested. No measured case had a halogen, a precursor or a large ligand, or was on Mo or a compound."], "this_network": {"fragments": 96, "steps": {"with a saddle": 155, "with no saddle on their lowest proposed path": 4, "with an estimated top": 5}, "layers": 11}, "how_steps_are_given": "Each functional's list is the reaction energy and the barrier (electronic, in eV), and log10 of the rate constant per second at 200, 300 and 400 °C. All are for the bare face, and count from reactants that lie apart, so crowding changes them. A rate is the constant times each reactant's coverage, and a landing's is for one site at its dose's pressure. The bonds and the prefactor are rev-vdW-DF2's, and the prefactor goes with the electronic barrier at 300 °C. The lists of fastest steps rank only scissions, chosen transfers and desorption, and not additions or most other reverse steps, which may be faster.", "cycle": {"simulation": "rev-vdW-DF2's at 75 °C", "outcome": "self-limited growth", "its last cycle's balance for each Ru atom, to two figures, without traces but with side reactions, which an endless supply of gas can make huge": "Ru(chd)(CO)3(g) + 3.8e+06 O3(g) → Ru(s) + C6H6(g) + 2.9 CO2(g) + 0.11 CO(g) + 0.6 H2(g) + 5.6e+06 O2(g) + 0.4 H2O(g)", "doubt": "For its gases to leave at 75 °C, the model's crowding has to weaken their binding: O2's by at least 1.2 eV and C6H6's by at least 1.4 eV. On a real face they may stay, or react in another way.", "route": "One closed route along that cycle's net flows, for one unit of Ru. Others run beside it, so its net reaction needn't be the balance.", "net": {"reaction": "Ru(chd)(CO)3(g) + O3(g) → Ru(s) + C6H6(g) + 3 CO2(g) + H2(g)", "electronic energy, and free energy at 200, 300 and 400 °C with each gas at 1 bar, in eV": {"rev-vdW-DF2": [-8.29, -10.14, -10.5, -10.84], "r²SCAN+rVV10": [-8.6, -10.46, -10.81, -11.16], "optB88-vdW": [-8.32, -10.17, -10.53, -10.87], "RPBE": [-8.5, -10.35, -10.7, -11.05]}, "agreement": "The functionals agree on the sign at 300 °C, where they differ by up to 0.31 eV, or 3% of its mean size.", "by_other_methods": {"about": "Enthalpy at 298 K, partly from measurement. The gases and the solid's free atoms are in each method, in Gaussians, with rev-vdW-DF2's vibrations. It has no spin–orbit coupling, whose lowering of a heavy atom would put deposition further downhill. No rate or simulation uses it. Against the tabulated enthalpies of 12 reductions of gaseous halides and oxides by H₂, the mean absolute error was 0.46 eV (20% of the mean size) in ωB97M-V, 0.55 (23%) in ωB97M(2) and 0.35 (15%) in CCSD(T). So ωB97M-V missed our pass mark (0.5 eV and 15%). On the 26 reactions by which the slabs' methods were checked, the mean absolute error was 0.72 eV (21% of the mean size) in ωB97M-V, 0.85 (25%) in ωB97M(2) and 0.32 (9.4%) in CCSD(T). On the 3 that burn ligands, the mean absolute error was 1.68 eV (2.7% of the mean size) in ωB97M-V, 1.68 (2.7%) in ωB97M(2) and 0.32 (2.1%) in CCSD(T) (on the 1 that gave a value). No scored case had Rh or Ir.", "enthalpy_at_25_°C_eV": {"CCSD(T)": -8.62, "ωB97M-V": -9.53, "ωB97M(2)": -8.57}}}, "doses": [{"dose": "Ru(chd)(CO)3", "sum": "Ru(chd)(CO)3(g) + 3 O* → Ru(s) + C6H6(g) + 3 CO2(g) + H2(g)", "steps": [{"step": "Ru(chd)(CO)3(g) → Ru(chd)(CO)3*", "rev-vdW-DF2": [-4.48, 0.0, 3.7, 3.7, 3.6], "r²SCAN+rVV10": [-5.22, 0.0, 3.7, 3.7, 3.6], "optB88-vdW": [-4.17, 0.0, 3.7, 3.7, 3.6], "RPBE": [-1.57, 0.0, 3.7, 3.7, 3.6]}, {"step": "Ru(chd)(CO)3* → Ru(cyclo[CH2CHCHCHCHCH])(CO)3* + H*", "rev-vdW-DF2": [-0.83, 0.29, 11.1, 11.4, 11.7], "r²SCAN+rVV10": [-0.91, 0.31, 10.9, 11.3, 11.5], "optB88-vdW": [-0.8, 0.37, 10.3, 10.8, 11.1], "RPBE": [-0.74, 0.41, 9.9, 10.4, 10.8], "bonds_at_the_saddle": "C–H 1.50 Å", "log10_prefactor": 14.0}, {"step": "Ru(cyclo[CH2CHCHCHCHCH])(CO)3* → Ru(CO)3* + cyclo[CH2CHCHCHCHCH]*", "rev-vdW-DF2": [-0.22, 0.52, 7.9, 8.9, 9.6], "r²SCAN+rVV10": [-0.2, 0.6, 7.0, 8.1, 8.9], "optB88-vdW": [-0.18, 0.44, 8.8, 9.6, 10.2], "RPBE": [-0.15, 0.37, 9.5, 10.2, 10.7], "bonds_at_the_saddle": "Ru–C 2.64 Å", "log10_prefactor": 13.4}, {"step": "cyclo[CH2CHCHCHCHCH]* → C6H6* + H*", "rev-vdW-DF2": [-0.8, 0.26, 10.2, 10.6, 10.9], "r²SCAN+rVV10": [-0.92, 0.22, 10.6, 10.9, 11.1], "optB88-vdW": [-0.66, 0.37, 9.1, 9.7, 10.1], "RPBE": [-0.6, 0.42, 8.5, 9.2, 9.6], "bonds_at_the_saddle": "C–H 1.16 Å", "log10_prefactor": 12.9}, {"step": "C6H6* → C6H6(g)", "rev-vdW-DF2": [2.67, 2.67, -11.5, -6.5, -3.0], "r²SCAN+rVV10": [3.08, 3.08, -15.8, -10.0, -6.0], "optB88-vdW": [2.39, 2.39, -8.5, -4.0, -0.9], "RPBE": [0.83, 0.83, 8.2, 9.7, 10.8], "log10_prefactor": 17.0}, {"step": "Ru(CO)3* → Ru(CO)2* + CO*", "rev-vdW-DF2": [-0.7, 0.04, 12.7, 12.8, 12.9], "r²SCAN+rVV10": [-0.81, 0.02, 13.0, 13.1, 13.1], "optB88-vdW": [-0.61, 0.0, 13.0, 13.1, 13.1], "RPBE": [-0.59, 0.0, 13.0, 13.1, 13.1], "bonds_at_the_saddle": "Ru–C 2.80 Å", "log10_prefactor": 13.2}, {"step": "Ru(CO)2* → Ru(CO)* + CO*", "rev-vdW-DF2": [-0.04, 0.39, 9.2, 9.9, 10.4], "r²SCAN+rVV10": [0.04, 0.43, 8.7, 9.5, 10.1], "optB88-vdW": [-0.06, 0.31, 9.9, 10.5, 11.0], "RPBE": [-0.16, 0.25, 10.6, 11.1, 11.4], "bonds_at_the_saddle": "Ru–C 3.05 Å", "log10_prefactor": 13.3}, {"step": "Ru(CO)* → Ru* + CO*", "rev-vdW-DF2": [-0.08, 0.18, 10.7, 11.1, 11.4], "r²SCAN+rVV10": [-0.01, 0.2, 10.5, 10.9, 11.2], "optB88-vdW": [-0.09, 0.08, 11.8, 12.0, 12.1], "RPBE": [-0.09, 0.04, 12.2, 12.3, 12.4], "bonds_at_the_saddle": "Ru–C 2.91 Å", "log10_prefactor": 12.7}, {"step": "CO* + O* → CO2*", "times": "3", "rev-vdW-DF2": [1.28, 1.52, -3.3, -0.5, 1.5], "r²SCAN+rVV10": [1.24, 1.58, -4.0, -1.0, 1.0], "optB88-vdW": [1.27, 1.46, -2.7, 0.1, 2.0], "RPBE": [1.4, 1.51, -3.2, -0.4, 1.6], "bonds_at_the_saddle": "C–O 1.68 Å", "log10_prefactor": 12.9}, {"step": "CO2* → CO2(g)", "times": "3", "rev-vdW-DF2": [0.86, 0.86, 7.4, 9.0, 10.1], "r²SCAN+rVV10": [1.14, 1.14, 4.4, 6.5, 8.0], "optB88-vdW": [0.79, 0.79, 8.1, 9.6, 10.6], "RPBE": [-0.15, 0.0, 13.0, 13.1, 13.1], "log10_prefactor": 16.5}, {"step": "2 H* → H2*, with no saddle by assumption", "note": "Many starts of H2* fell apart as they relaxed on the learned potential PET-MAD, so the simulation lets it split and rejoin with no saddle, beside any path that has one. DFT didn't test that.", "reaction_energy_eV": {"rev-vdW-DF2": 0.81, "r²SCAN+rVV10": 0.92, "optB88-vdW": 0.74, "RPBE": 0.74}}, {"step": "H2* → H2(g)", "rev-vdW-DF2": [0.53, 0.53, 9.0, 9.9, 10.5], "r²SCAN+rVV10": [0.68, 0.68, 7.4, 8.6, 9.4], "optB88-vdW": [0.47, 0.47, 9.6, 10.4, 10.9], "RPBE": [0.32, 0.32, 11.3, 11.8, 12.1], "log10_prefactor": 14.6}, {"step": "Ru* → Ru(s)", "reaction_energy_eV": {"rev-vdW-DF2": -0.82, "r²SCAN+rVV10": -0.86, "optB88-vdW": -0.75, "RPBE": -0.7}}]}, {"dose": "O3", "sum": "O3(g) → 3 O*", "steps": [{"step": "O3(g) → 3 O*", "note": "No minimum was found for O3*, whose pieces stand for it.", "rev-vdW-DF2": [-10.74, 0.0, 5.1, 5.0, 5.0], "r²SCAN+rVV10": [-11.52, 0.0, 5.1, 5.0, 5.0], "optB88-vdW": [-10.78, 0.0, 5.1, 5.0, 5.0], "RPBE": [-9.54, 0.0, 5.1, 5.0, 5.0]}]}]}, "competing_reactions": {"fastest_steps_of_each_reactant_and_ligand": {"Ru(chd)(CO)3*": [{"step": "Ru(chd)(CO)3* → Ru(cyclo[CH2CHCHCHCHCH])(CO)3* + H*", "values": "as above"}, {"step": "Ru(chd)(CO)3* → Ru(chd)(CO)2* + CO*", "note": "Its lowest proposed path had no saddle. Any further barrier is the height of a pose on that path over the lowest one.", "rev-vdW-DF2": [0.17, 10.9, 11.3, 11.5], "r²SCAN+rVV10": [-0.53, 0.29, 9.6, 10.2, 10.6], "optB88-vdW": [0.1, 11.6, 11.9, 12.0], "RPBE": [-0.86, 0.0, 12.8, 12.8, 12.8], "log10_prefactor": 12.8}, {"step": "Ru(chd)(CO)3* → Ru(CO)3* + chd*", "rev-vdW-DF2": [-0.37, 9.7, 10.2, 10.6], "r²SCAN+rVV10": [-0.4, 0.29, 9.6, 10.1, 10.5], "optB88-vdW": [-0.3, 0.21, 10.5, 10.9, 11.1], "RPBE": [-0.23, 0.16, 10.9, 11.2, 11.4], "bonds_at_the_saddle": "Ru–C 2.75 Å", "log10_prefactor": 12.7}, {"step": "Ru(chd)(CO)3* → Ru(chd)(CO)3(g)", "rev-vdW-DF2": [4.48, 4.48, -28.7, -20.2, -14.3], "r²SCAN+rVV10": [5.22, 5.22, -36.5, -26.7, -19.8], "optB88-vdW": [4.17, 4.17, -25.4, -17.5, -12.0], "RPBE": [1.57, 1.57, 2.3, 5.3, 7.5], "log10_prefactor": 19.2}], "chd*": [{"step": "chd* → cyclo[CH2CHCHCHCHCH]* + H*", "rev-vdW-DF2": [-0.67, 0.0, 13.0, 13.1, 13.1], "r²SCAN+rVV10": [-0.71, 0.03, 13.0, 13.1, 13.1], "optB88-vdW": [-0.68, 0.0, 13.0, 13.1, 13.1], "RPBE": [-0.65, 0.0, 13.0, 13.1, 13.1], "bonds_at_the_saddle": "C–H 1.39 Å", "log10_prefactor": 13.1}, {"step": "chd* → chd(g)", "rev-vdW-DF2": [2.73, 2.73, -10.9, -5.7, -2.2], "r²SCAN+rVV10": [3.18, 3.18, -15.7, -9.7, -5.5], "optB88-vdW": [2.5, 2.5, -8.4, -3.7, -0.4], "RPBE": [0.89, 0.89, 8.7, 10.4, 11.6], "log10_prefactor": 18.3}], "CO*": [{"step": "CO* → C* + O*", "rev-vdW-DF2": [-0.78, 1.51, -3.3, -0.5, 1.4], "r²SCAN+rVV10": [-0.95, 1.5, -3.2, -0.5, 1.4], "optB88-vdW": [-0.69, 1.59, -4.1, -1.3, 0.8], "RPBE": [-0.52, 1.73, -5.6, -2.5, -0.3], "bonds_at_the_saddle": "C–O 1.76 Å", "log10_prefactor": 12.7}, {"step": "CO* → CO(g)", "rev-vdW-DF2": [2.19, 2.19, -6.9, -2.9, -0.2], "r²SCAN+rVV10": [2.37, 2.37, -8.8, -4.5, -1.5], "optB88-vdW": [2.07, 2.07, -5.6, -1.8, 0.7], "RPBE": [1.63, 1.63, -0.9, 2.0, 4.0], "log10_prefactor": 16.3}]}, "the_precursor_alone": {"about": "One dose and purge of the precursor on the clean face at 400 °C, in rev-vdW-DF2's simulation.", "gases_given_off_less_taken_up_per_nm2": {"CO(g)": 190000, "Ru(chd)(CO)3(g)": -64000, "H2(g)": 64000, "C6H6(g)": 64000, "chd(g)": 310}, "left_on_each_nm2": {"CCHCHC*": 4.4, "C2*": 0.094}, "one_of_its_routes": "Ru(chd)(CO)3(g) → Ru(s) + C6H6(g) + 3 CO(g) + H2(g)", "steps": [{"step": "Ru(chd)(CO)3(g) → Ru(chd)(CO)3*", "values": "as above"}, {"step": "Ru(chd)(CO)3* → Ru(cyclo[CH2CHCHCHCHCH])(CO)3* + H*", "values": "as above"}, {"step": "Ru(cyclo[CH2CHCHCHCHCH])(CO)3* → Ru(CO)3* + cyclo[CH2CHCHCHCHCH]*", "values": "as above"}, {"step": "cyclo[CH2CHCHCHCHCH]* → C6H6* + H*", "values": "as above"}, {"step": "C6H6* → C6H6(g)", "values": "as above"}, {"step": "Ru(CO)3* → Ru(CO)2* + CO*", "values": "as above"}, {"step": "Ru(CO)2* → Ru(CO)* + CO*", "values": "as above"}, {"step": "Ru(CO)* → Ru* + CO*", "values": "as above"}, {"step": "CO* → CO(g)", "times": "3", "values": "as above"}, {"step": "2 H* → H2*, with no saddle by assumption", "values": "as above"}, {"step": "H2* → H2(g)", "values": "as above"}, {"step": "Ru* → Ru(s)", "values": "as above"}]}, "by_thermodynamics": {"about": "Each reactant's most favourable overall reaction by itself or with the film, whatever its rate, among the calculated solids and this network's gases, by rev-vdW-DF2's free energy at 300 °C.", "Ru(chd)(CO)3": {"reaction": "Ru(chd)(CO)3(g) → Ru(s) + 11/2 C(s) + 3/2 CO2(g) + 2 CH4(g)", "electronic energy, and free energy at 200, 300 and 400 °C with each gas at 1 bar, in eV": {"rev-vdW-DF2": [-3.62, -4.99, -5.26, -5.51], "r²SCAN+rVV10": [-3.72, -5.1, -5.36, -5.61], "optB88-vdW": [-3.59, -4.96, -5.23, -5.48], "RPBE": [-2.92, -4.29, -4.55, -4.81]}, "agreement": "The functionals agree on the sign at 300 °C, where they differ by up to 0.81 eV, or 16% of its mean size."}, "O3": {"reaction": "3/2 Ru(s) + O3(g) → 3/2 RuO2(s)", "electronic energy, and free energy at 200, 300 and 400 °C with each gas at 1 bar, in eV": {"rev-vdW-DF2": [-6.59, -5.51, -5.3, -5.09], "r²SCAN+rVV10": [-7.4, -6.32, -6.11, -5.9], "optB88-vdW": [-7.05, -5.96, -5.75, -5.54], "RPBE": [-5.23, -4.15, -3.94, -3.73]}, "agreement": "The functionals agree on the sign at 300 °C, where they differ by up to 2.17 eV, or 41% of its mean size."}}, "decomposition_in_the_gas": {"method": "Single points in Gaussian bases in our DFT code, on PBE0-D3(BJ) structures, for the single steps that a search with the learned potential OrbMol-v2 found likeliest. Saddles have transition-state theory's rates, and bonds that break without one a ceiling, from rejoining at every collision. The rates are for 10 Pa of the vapour in 100 Pa of N2, and are forward ones alone, so less is lost where the products rejoin. Surfaces, chains and routes of several steps aren't counted, and can be far faster. Against 5 measured rates of silanes' and aluminium alkyls' eliminations at high pressure, the rates were off by a mean factor of 18.1 in ωB97M-V, 19.8 in PBE0-D3(BJ) and 86.0 in r²SCAN-D4. As free-energy barriers, in ωB97M-V, 8 differences between them of over 0.2 eV (0.68 on average) were 29% off, and 100% had the right sign. So ωB97M-V missed our pass mark (tenfold, with differences under 50% off and 85% right in sign). No transition metal's rate was checked, nor the slowing at low pressure. These rates aren't in the simulation.", "Ru(chd)(CO)3": {"fastest_at_400_°C": "Ru(chd)(CO)3 → Ru(chd)(CO)2 + CO", "doubts": ["A cyclic diene can pass its hydrogens to the metal and on to another ligand, or lose them as H2, in several steps, which the total lacks."], "log10 of a ceiling on the calculated channels' forward rate per second at 200, 300 and 400 °C": {"ωB97M-V": [0.9, 4.0, 5.7], "PBE0-D3(BJ)": [-1.1, 2.3, 4.6], "r²SCAN-D4": [-1.6, 1.9, 4.3], "ωB97M(2)": [-0.6, 2.7, 4.9], "CCSD(T)": [0.6, 3.7, 5.6]}}, "O3": {"fastest_at_400_°C": "O3 → O2 + O", "log10 of a ceiling on the calculated channels' forward rate per second at 200, 300 and 400 °C": {"ωB97M-V": [0.5, 1.8, 2.7], "PBE0-D3(BJ)": [0.5, 1.8, 2.7], "r²SCAN-D4": [-1.4, 0.2, 1.4], "ωB97M(2)": [0.3, 1.6, 2.5], "CCSD(T)": [-1.6, 0.1, 1.3]}}}}, "simulated_growth": {"about": "Simulated every 25 °C. Growth is the metal's atoms a nm² in the last cycle, and counts from 0.15. It's unlimited, as in chemical vapour deposition, if it's over 30 or if a dose of the precursor by itself still deposits over a quarter as much after 200 to 1,900 s of it, on the shared steps, which lack any traps or routes that this cycle's add. That deposit may then still be changing, by tenfold or more. What one reactant deposits otherwise is named at about that share, and etching is a net loss of the metal. Such rates assume an endless supply of gas. Self-limited growth needn't be saturated, since the cycle may clear the residues that stop a reactant by itself. A window is where growth is self-limited, the metal's share of the deposit is within 9 at.% of the film's, the precursor doesn't go on depositing with its residues, and no foreign solid is named. One is named only if it's favoured at the end of every dose (in unlimited growth, of the precursor's), among the elements and the incomplete set of compounds, nearly all binary, that were calculated. The face also has to hold over one atom a nm² of each of its foreign elements, even if only in whole ligands, so a solid may be favoured within a window too. Of several, the one that gains most for each of its atoms is named, though another may be more stable. All four functionals put every checked deposition from a halide, a carbonyl or RuO4 too far uphill, by about half of its enthalpy's mean size, so a lack of growth, or etching, may be false even where they agree.", "doubt": "As the precursor lands, a ligand already lets go of much of its hold on the metal, so its binding includes that, and its first barriers aren't those of the whole molecule. Whether a search finds such a form is partly chance, and can make similar precursors' binding differ by over 2 eV. The precursor's carbon has no sink in the model's main runs, so any that stays shuts the face, and limits the growth by assumption. A lack of deposition by the precursor alone, or a window's upper end, is therefore no sign that it's stable. In the other limit, if its carbon can also become graphite with no barrier, which may be too easy, the precursor alone first goes on depositing at 75 °C in rev-vdW-DF2. Only bare C atoms and chains become graphite, so any other fragments can jam the face, and delay that by over 100 K. RuO3 leaves as fast as its vapour pressure in the model allows at 650 °C in r²SCAN+rVV10. That rate is an upper bound, and the pressure can be several powers of ten off, so any etching, onset or end of growth there is unsure. Near or below the simulated amounts of O*, DFT's layers rebuild the face or react, so their saturation is unsure, and a real face may go on reacting. Whether rev-vdW-DF2 has a window rests on which adsorbates are assumed to crowd each other.", "rev-vdW-DF2": {"outcomes": {"50 to 75 °C": "self-limited growth", "100 to 150 °C": "unlimited growth, with solid C favoured", "175 to 275 °C": "unlimited growth", "300 to 650 °C": "unlimited growth, with solid C favoured"}, "°C": [100, 150, 200, 250, 300, 350, 400], "Ru in a cycle": [6.3, 83, 1700, 18000, 110000, 130000, 75000], "Ru from the precursor alone, with no sink for its carbon": [2.2, 86, 1700, 18000, 77000, 1.0, 0], "Ru from the precursor alone, if its residues can form solids, and its carbon graphite, with no barrier": [2.2, 86, 1700, 18000, 110000, 130000, 120000], "still_changing_in_the_last_cycle": "50 and 100 to 125 °C", "C left in broken ligands by its first dose": [0, 0, 0, 0.013, 0.65, 8.9, 18]}, "r²SCAN+rVV10": {"outcomes": {"50 to 75 °C": "no growth of Ru, with solid RuO2 favoured", "100 °C": "self-limited growth", "125 to 150 °C": "unlimited growth, with solid C favoured", "175 to 300 °C": "unlimited growth", "325 to 650 °C": "unlimited growth, with solid C favoured"}, "°C": [100, 150, 200, 250, 300, 350, 400], "Ru in a cycle": [5.1, 16, 300, 4000, 33000, 120000, 120000], "Ru from the precursor alone, with no sink for its carbon": [0.27, 12, 300, 4000, 30000, 73000, 0], "Ru from the precursor alone, if its residues can form solids, and its carbon graphite, with no barrier": [0.27, 12, 300, 4000, 32000, 120000, 120000], "still_changing_in_the_last_cycle": "100 °C", "C left in broken ligands by its first dose": [0, 0, 0, 0.0058, 0.08, 1.6, 11], "at_75_°C_where_the_cycles_give_no_growth": {"left_on_each_nm2": {"O*": 15, "RuO(chd)*": 2.0, "CCHCHC*": 0.54, "H*": 0.23}}}, "optB88-vdW": {"outcomes": {"50 to 75 °C": "self-limited growth", "100 to 150 °C": "unlimited growth, with solid C favoured", "175 to 250 °C": "unlimited growth", "275 to 550 °C": "unlimited growth, with solid C favoured", "575 °C": "the equations couldn't be integrated", "600 to 650 °C": "unlimited growth, with solid C favoured"}, "°C": [100, 150, 200, 250, 300, 350, 400], "Ru in a cycle": [7.7, 140, 2900, 28000, 110000, 130000, 110000], "Ru from the precursor alone, with no sink for its carbon": [4.0, 160, 2900, 28000, 99000, 5.4, 0], "Ru from the precursor alone, if its residues can form solids, and its carbon graphite, with no barrier": [4.0, 160, 2900, 28000, 110000, 130000, 120000], "still_changing_in_the_last_cycle": "100 to 125 °C", "C left in broken ligands by its first dose": [0, 0, 0, 0, 0.21, 8.8, 18]}, "RPBE": {"outcomes": {"50 °C": "no growth of Ru, with solid RuO2 favoured", "75 to 300 °C": "unlimited growth", "325 to 425 °C": "unlimited growth, with solid C favoured", "450 to 525 °C": "unlimited growth", "550 to 650 °C": "etching"}, "°C": [100, 150, 200, 250, 300, 350, 400], "Ru in a cycle": [21, 300, 2500, 15000, 33000, 6200, 680], "Ru from the precursor alone, with no sink for its carbon": [17, 300, 0.77, 0.23, 0.014, 0.14], "Ru from the precursor alone, if its residues can form solids, and its carbon graphite, with no barrier": [17, 300, 2400, 7400, 8000, 2100, 490], "C left in broken ligands by its first dose": [0, 0, 0.026, 0.67, 7.4, 5.7, 4.4], "at_50_°C_where_the_cycles_give_no_growth": {"left_on_each_nm2": {"O*": 13, "RuO(chd)*": 2.3}}}, "rev-vdW-DF2, if every adsorbate crowds every other": {"50 to 375 °C": "no growth of Ru, with solid RuO2 favoured", "400 to 475 °C": "unlimited growth, with solid C favoured", "500 °C": "etching, with solid RuO2 favoured", "525 to 650 °C": "etching"}}, "one_simulated_cycle": {"about": "Cycle 100 of rev-vdW-DF2's simulation at 75 °C, on each nm². Only the largest amounts are given.", "doses": [{"dose": "Ru(chd)(CO)3", "gases_given_off_less_taken_up": {"CO2(g)": 7.2, "Ru(chd)(CO)3(g)": -5.4, "C6H6(g)": 5.4, "H2(g)": 3.2, "CO(g)": 0.62}, "left_after_its_purge": {"CO*": 8.4, "O*": 7.6, "H*": 6.2, "CCHCHC*": 0.73}}, {"dose": "O3", "gases_given_off_less_taken_up": {"O2(g)": 31000000, "O3(g)": -20000000, "CO2(g)": 8.4, "H2O(g)": 2.2, "H2(g)": 0.03}, "left_after_its_purge": {"O*": 15, "H*": 1.8, "CCHCHC*": 0.73}}], "atoms_still_piling_up_in_each_cycle": {"C": 0.029, "H": 0.014}}, "simulated_window_up_to_400_°C": {"rev-vdW-DF2": "50 to 75 °C", "r²SCAN+rVV10": "100 °C", "optB88-vdW": "50 to 75 °C", "RPBE": "none", "agreement": "The functionals disagree on whether there is one.", "rev-vdW-DF2, if every adsorbate crowds every other": "none", "what the precursor's own deposition leaves of each window if its carbon can also become graphite with no barrier": {"rev-vdW-DF2": "50 to 75 °C", "r²SCAN+rVV10": "100 °C", "optB88-vdW": "50 to 75 °C"}, "caveat": "Within rev-vdW-DF2's window, a long dose of the precursor by itself favours solid C. It might go on decomposing on that solid, which the model can't show, so a real window may end far lower.", "solids_within_a_cycle": "At 75 °C rev-vdW-DF2 favours solid C after Ru(chd)(CO)3, by 0.17 eV an atom; and RuO2 after O3, by 0.89 eV an atom. The model keeps such atoms on top, for another dose to remove, so a real film may be less pure, or that solid."}}